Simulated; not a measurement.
{"formula": "CuFeS2", "space_group": "I-42d", "property": "dielectric response", "method": {"name": "r²SCAN finite displacements for the vibrations and the Born charges, by forces and Berry phases, and HSE06 perturbation theory for the electronic permittivity, at 0 K, in its magnetic order and averaged over that order's domains", "program": "dft", "known_error": "In our tests of this method on magnetic insulators in which HSE06 gave a value, most of them with a U, the electronic permittivity was typically 5% from the measured one (12 crystals, whose mean errors reached 10%), and the static one typically 7% (15, many measured at room temperature, whose mean errors reached 21%)."}, "notes": ["Perturbation theory here doesn't take r²SCAN with spin, so the electronic permittivity is HSE06's, on the same structure.", "The indices and the reflectance, at normal incidence, hold well below the gap and above the vibrations, and the polarisability is by Clausius and Mossotti's relation. A single permittivity is a mean over directions, and the single index and the reflectance follow from the mean electronic permittivity. The principal indices are listed lowest first, and the birefringence is their spread.", "Tensors have x along a and y in the plane of a and b, and a Born tensor is that of the atom at its site's listed position, with a row for each direction of the field.", "The listed frequencies are harmonic, at Γ and transverse, with each degenerate set given once. Stability away from Γ wasn't calculated.", "The static permittivity is for a cell that keeps its shape, so it leaves out any part from a piezoelectric strain.", "The remaining notes are on the crystal's structure and ground state.", "r²SCAN's large moments can open a gap in a chalcogenide or pnictide of Fe, Co or Ni that is really a metal, as FeSe is, though a real gap may also be over twice as wide.", "r²SCAN can choose the wrong magnetic order, or give one to a crystal that really has none."], "caution": "Some of these results are doubtful; see the notes after them.", "values": {"static_permittivity": 13.1, "electronic_permittivity": 10.2, "ionic_permittivity": 2.92, "refractive_index": 3.19, "principal_refractive_indices": [3.18, 3.189, 3.189], "birefringence": 0.009, "reflectance_below_the_gap": 0.273, "electronic_polarisability_Å3_per_formula_unit": 12.9, "static_permittivity_tensor": [[13.0, 0, 0], [0, 13.0, 0], [0, 0, 13.1]], "electronic_permittivity_tensor": [[10.2, 0, 0], [0, 10.2, 0], [0, 0, 10.1]], "born_charges_e": [{"site": "Cu", "mean": 0.65, "tensor": [[0.71, -0.23, 0], [0.23, 0.71, 0], [0, 0, 0.53]]}, {"site": "Fe", "mean": 3.01, "tensor": [[2.93, 0.1, 0], [-0.1, 2.93, 0], [0, 0, 3.18]]}, {"site": "S", "mean": -1.83, "tensor": [[-1.71, 0, 0], [0, -1.93, 1.36], [0, 1.21, -1.86]]}], "infrared_active_frequencies_cm-1": [83, 98, 111, 182, 266, 269, 323, 350, 361], "permittivity_that_each_adds": [0.05, 0.04, 0.06, 0.0, 0.23, 0.2, 0.9, 0.69, 0.73], "other_optical_frequencies_cm-1": [99, 196, 291, 301, 337, 343], "highest_polar_longitudinal_frequency_cm-1": 400}, "structure": {"cell": {"a": 5.262, "c": 10.398}, "sites": [["Cu", "4a", 0, 0, 0], ["Fe", "4b", 0, 0, 0.5], ["S", "8d", 0.2548, 0.25, 0.125]], "relaxed_in": "r²SCAN", "starting_structure": "a measured one from the Crystallography Open Database"}, "ground_state": {"method": "r²SCAN", "program": "dft", "energy_above_hull_meV_per_atom": 0, "magnetic_order": "antiferromagnetic"}, "notes_on_the_results": {"notes": ["Of the 2.92 that the ions add to the mean permittivity, 0.90 comes from the vibration at 323 cm⁻¹ (kinetic energy 62% S and 36% Fe), 0.73 from that at 361 cm⁻¹ (73% S and 27% Fe) and 0.69 from that at 350 cm⁻¹ (69% S and 31% Fe). The lowest vibration that adds 0.1 or more is at 266 cm⁻¹ (75% S and 20% Cu), and adds 0.23. The polar vibrations' mean frequency, weighted by what each adds and taken over inverse squares, is 301 cm⁻¹. That leaves out those under 111 cm⁻¹, which together add only 0.09.", "The lowest optical vibration's kinetic energy is 74% Cu and 19% S, and the highest one's 73% S and 27% Fe.", "Where the gap without exact exchange is narrow or closed, as it is here, HSE06's electronic permittivity can be far off.", "Whether it has a gap depends on its magnetic state, since it is a metal in at least one other that was tried.", "For comparison, the crystal was relaxed again and calculated wholly in PBEsol, with a U of 3.5 eV on Fe. Its volume there is 1.3% smaller. That gives a mean electronic permittivity of 18.45 and a static one of 21.1, with the lowest vibration at 80 cm⁻¹. That relaxation, and any run in PBEsol with phonons or Berry phases, count in this record's times, but not in its values."]}, "run_times": {"this_property": ["r²SCAN finite-difference Γ-point phonons with their ground state (8 atoms, 245 k-points, spin-polarised): 11 min on 16 vCPUs (AMD EPYC).", "r²SCAN single point with Berry-phase polarisation, 13 runs (8 atoms, 7×7×7 k-mesh, spin-polarised): 55 to 90 s each on 16 vCPUs (AMD EPYC), summing to 18 min.", "HSE06 single point (8 atoms, 4×4×4 k-mesh, spin-polarised): 42 s on 16 vCPUs (AMD EPYC).", "HSE06 DFPT permittivity and Born charges with their ground state (8 atoms, 4×4×4 k-mesh, 4×4×4 k-mesh for the field's response in a reduced basis, 8×8×8 k-mesh for the sum of the electric susceptibility, 3×3×3 k-mesh for the exact exchange in that response, spin-polarised): 28 min on 32 vCPUs (AMD EPYC).", "PBEsol+U single point, 2 runs (8 atoms, spin-polarised): 15 s (75 k-points) and 35 s (256 k-points) on 4 vCPUs (Intel Xeon 6975P-C).", "PBEsol+U relaxation (8 atoms, 128 k-points, spin-polarised, 5 steps): 20 s on 4 vCPUs (AMD EPYC 9R45).", "PBEsol+U relaxation (8 atoms, 245 k-points, spin-polarised, 2 steps): 10 s on 16 vCPUs (AMD EPYC).", "PBEsol+U single point with band energies, 3 runs (8 atoms, 245 k-points, spin-polarised): from 15 s (bands at 30 k-points) to 44 s (bands at 249 k-points) on 4 vCPUs (AMD EPYC), summing to 80 s.", "PBEsol+U DFPT Γ-point phonons, permittivity and Born charges with their ground state (8 atoms, 245 k-points, 384-point k-mesh for the field's response in a reduced basis, 2,240-point k-mesh for the sum of the electric susceptibility, spin-polarised): 9.5 min on 16 vCPUs (AMD EPYC).", "Together these used 25 vCPU-hours."]}}